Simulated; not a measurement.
{"formula": "CsVSe2S", "space_group": "P-1", "property": "band gap", "method": {"name": "HSE06, without phonons or spin–orbit coupling", "program": "dft", "known_error": "In our tests on 44 magnetic insulators of 3d metals, HSE06 missed the measured gap, mostly an edge of absorption, by 0.7 eV on average, and was usually too wide."}, "notes": ["Whether the gap is direct is judged in the zone of the magnetic cell, which is twice as large as the crystal's primitive cell and folds its bands.", "HSE06 can open a false gap in a magnetic chalcogenide, pnictide or intermetallic compound of V, Cr, Fe, Co or Ni that is really a metal, or make a real gap far too wide: in one of our tests three times the measured one.", "The remaining notes are on the crystal's structure and ground state.", "r²SCAN+rVV10 can choose the wrong magnetic order, or give one to a crystal that really has none."], "values": {"band_gap_eV": 1.44, "gap_type": "indirect", "least_direct_gap_eV": 1.6}, "structure": {"cell": {"a": 6.032, "b": 7.453, "c": 8.091, "alpha": 120.45, "beta": 96.03, "gamma": 106.57}, "sites": [["Cs", "2i", 0.2634, 0.2986, 0.1244], ["V", "2i", 0.2175, 0.9395, 0.5022], ["Se", "2i", 0.1894, 0.6709, 0.5983], ["Se", "2i", 0.3699, 0.8861, 0.2346], ["S", "2i", 0.1829, 0.2675, 0.6791]], "relaxed_in": "r²SCAN+rVV10", "starting_structure": "a guess, made by putting other elements into another crystal's structure, and relaxing or resizing it with learned potentials"}, "ground_state": {"method": "r²SCAN+rVV10", "program": "dft", "energy_above_hull_meV_per_atom": 4, "band_gap_eV": 0.47, "magnetic_order": "antiferromagnetic"}, "notes_on_the_results": {"notes": ["HSE06 was started in more than one way, since it can stay in whichever state of an open shell it begins with.", "The run that is given began from a filling of the orbitals that a search in PBEsol+U had found, with a U on the d or f orbitals in its semilocal first stage alone.", "It ends 3.1 meV per atom below the state that HSE06 reaches from r²SCAN+rVV10's moments alone, on the same structure.", "Its orbitals have less symmetry than the structure, which wasn't relaxed in that state.", "A distortion would probably widen the gap, and an edge may lie at only some of the k-points that the structure makes equivalent."]}, "run_times": {"this_property": ["HSE06 single point with band energies (20 atoms, 18 k-points, bands at 9 k-points, spin-polarised): 59 s on 32 vCPUs (Intel Xeon).", "PBEsol+U single point (20 atoms, 6 k-points, spin-polarised): 25 s on 4 vCPUs (Intel Xeon).", "PBEsol+U single point (20 atoms, 6 k-points, spin-polarised): 10 s on 16 vCPUs (Intel Xeon).", "PBEsol+U search for the lowest filling of the orbitals (20 atoms, 6 k-points, spin-polarised, light settings): 8.4 min on 4 vCPUs (Intel Xeon).", "HSE06 single point with band energies (20 atoms, 18 k-points, bands at 9 k-points, spin-polarised): 35 min on 32 vCPUs (Intel Xeon).", "Together these used 20 vCPU-hours."]}}